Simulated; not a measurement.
{"series": "added F (1/3 for each (1×1) cell), on bare (110) faces of the class: compound semiconductor", "what_changes": "the material, and with it the slab's cell and thickness", "about": "These values are gathered from the members' own records, and the series may have further members that aren't given here. A pair of members is compared in the methods that have both. The methods disagree on it if two put it in opposite orders, each by more than any stated margin, and it's otherwise too close to tell if one is within that margin. Signs are counted likewise. A percentage is null where the mean size is within the margin. Agreement between methods doesn't show that they're right.", "quantities": [{"quantity": "the mean energy of 1/2 F₂(g) → F(surface), in eV", "methods_and_checks": ["r²SCAN+rVV10, on the lowest structures that a search on learned potentials and DFT's relaxations found. A mean or a change counts from the starting surface. RPBE, rev-vdW-DF2 and HSE06 are single points on the r²SCAN+rVV10 structures and lattice, and of those only rev-vdW-DF2 has dispersion. The cell keeps the untreated lattice, so a modified layer can be strained. Energies have no zero-point, thermal or spin–orbit terms, and none is a barrier. Against measurements, r²SCAN+rVV10 overbound atoms on metals by a mean 12% of their bonds (28% for halogens), where RPBE erred by 5%, and its shifts of levels were off by 38%. Both missed our marks. No binding energy was checked on a semiconductor."], "members": [{"member": "bare GaAs(110), at 1.5 per nm²", "note": "Back bonds broken in the cell: 4. Added atoms that lie beneath a neighbour: 0. Atoms other than H, N, O, S and halogens that lie over 1.2 Å from the starting places that they best match: 1 As (up to 3.0 Å) and 1 Ga (up to 1.7 Å). New bonds among the surface's own atoms: 1 Ga–Ga and 2 As–As.", "r²SCAN+rVV10": -3.26, "RPBE": -2.85, "rev-vdW-DF2": -3.11, "HSE06": -3.08}, {"member": "bare InP(110), at 1.4 per nm²", "note": "Back bonds broken in the cell: 4. Added atoms that lie beneath a neighbour: 0. Atoms other than H, N, O, S and halogens that lie over 1.2 Å from the starting places that they best match: 1 In (up to 3.4 Å; 1 lifted by over 1.5 Å, and at most 1.6) and 1 P (up to 3.1 Å). New bonds among the surface's own atoms: 1 In–In, 2 P–P and 1 In–P.", "r²SCAN+rVV10": -3.19, "RPBE": -2.9, "rev-vdW-DF2": -3.09, "HSE06": -3.02}], "agreement": {"margin": 0.03, "all methods": {"on_each_member's_sign": {"agree": 2, "disagree": 0}, "on_each_pair's_order": {"agree": 0, "disagree": 1}}, "RPBE against r²SCAN+rVV10": {"on_each_member's_sign": {"agree": 2, "disagree": 0}, "on_each_pair's_order": {"agree": 0, "disagree": 1}, "mean_difference": 0.35, "mean_absolute_difference_as_percent_of_the_mean_size": 10.9, "mean_absolute_difference_in_changes_between_members_as_percent_of_their_mean_size": 171.4}, "rev-vdW-DF2 against r²SCAN+rVV10": {"on_each_member's_sign": {"agree": 2, "disagree": 0}, "on_each_pair's_order": {"agree": 0, "disagree": 0, "too_close_to_tell": 1}, "mean_difference": 0.125, "mean_absolute_difference_as_percent_of_the_mean_size": 3.9, "mean_absolute_difference_in_changes_between_members_as_percent_of_their_mean_size": 71.4}, "HSE06 against r²SCAN+rVV10": {"on_each_member's_sign": {"agree": 2, "disagree": 0}, "on_each_pair's_order": {"agree": 1, "disagree": 0}, "mean_difference": 0.175, "mean_absolute_difference_as_percent_of_the_mean_size": 5.4, "mean_absolute_difference_in_changes_between_members_as_percent_of_their_mean_size": 14.3}}}, {"quantity": "the rise of the vacuum level over the slab's inside, in eV", "methods_and_checks": ["r²SCAN+rVV10, on the lowest structures that a search on learned potentials and DFT's relaxations found. A mean or a change counts from the starting surface. RPBE, rev-vdW-DF2 and HSE06 are single points on the r²SCAN+rVV10 structures and lattice, and of those only rev-vdW-DF2 has dispersion. The cell keeps the untreated lattice, so a modified layer can be strained. Energies have no zero-point, thermal or spin–orbit terms, and none is a barrier. Against measurements, r²SCAN+rVV10 overbound atoms on metals by a mean 12% of their bonds (28% for halogens), where RPBE erred by 5%, and its shifts of levels were off by 38%. Both missed our marks. No binding energy was checked on a semiconductor. A rebuilt layer's shift of levels depends on the structure that its search ended in, which all the methods share. In 76 such layers a second search moved it by a mean 22% (0.24 eV) in r²SCAN+rVV10, and by up to 2 eV, with a change of sign. It moved 78 plain overlayers' shifts by a mean 4%, and seven of those by 0.05 to 0.5 eV."], "members": [{"member": "bare GaAs(110), at 1.5 per nm²", "r²SCAN+rVV10": 0.27, "RPBE": 0.26, "rev-vdW-DF2": 0.27, "HSE06": 0.29}, {"member": "bare InP(110), at 1.4 per nm²", "r²SCAN+rVV10": 0.63, "RPBE": 0.62, "rev-vdW-DF2": 0.64, "HSE06": 0.66}], "agreement": {"margin": 0.03, "all methods": {"on_each_member's_sign": {"agree": 2, "disagree": 0}, "on_each_pair's_order": {"agree": 1, "disagree": 0}}, "RPBE against r²SCAN+rVV10": {"on_each_member's_sign": {"agree": 2, "disagree": 0}, "on_each_pair's_order": {"agree": 1, "disagree": 0}, "mean_difference": -0.01, "mean_absolute_difference_as_percent_of_the_mean_size": 2.2, "mean_absolute_difference_in_changes_between_members_as_percent_of_their_mean_size": 0.0}, "rev-vdW-DF2 against r²SCAN+rVV10": {"on_each_member's_sign": {"agree": 2, "disagree": 0}, "on_each_pair's_order": {"agree": 1, "disagree": 0}, "mean_difference": 0.005, "mean_absolute_difference_as_percent_of_the_mean_size": 1.1, "mean_absolute_difference_in_changes_between_members_as_percent_of_their_mean_size": 2.8}, "HSE06 against r²SCAN+rVV10": {"on_each_member's_sign": {"agree": 2, "disagree": 0}, "on_each_pair's_order": {"agree": 1, "disagree": 0}, "mean_difference": 0.025, "mean_absolute_difference_as_percent_of_the_mean_size": 5.6, "mean_absolute_difference_in_changes_between_members_as_percent_of_their_mean_size": 2.8}}}]}